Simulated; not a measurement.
{"formula": "La5AgS8", "space_group": "I-4", "property": "dielectric response", "method": {"name": "r²SCAN perturbation theory, at 0 K", "program": "dft", "known_error": "In our tests against measurements, in r²SCAN, electronic permittivities over 5, in transition metals' compounds, were typically 16% too high (12 crystals), and static ones from 20 to 40 were 16% off (20, mostly measured at room temperature)."}, "notes": ["The indices and the reflectance, at normal incidence, hold well below the gap and above the vibrations, and the polarisability is by Clausius and Mossotti's relation. A single permittivity is a mean over directions, and the single index and the reflectance follow from the mean electronic permittivity. The principal indices are listed lowest first, and the birefringence is their spread.", "Tensors have x along a and y in the plane of a and b, and a Born tensor is that of the atom at its site's listed position, with a row for each direction of the field. An element's sites are numbered in the structure's order.", "The listed frequencies are harmonic, at Γ and transverse, with each degenerate set given once. Stability away from Γ wasn't calculated.", "The static permittivity is for a cell that keeps its shape, so it leaves out any part from a piezoelectric strain.", "The remaining notes are on the crystal's structure and ground state.", "r²SCAN puts Cu's and Ag's filled d levels too high, so such a compound's gap is typically 0.6 to 1.1 eV too narrow, and can close."], "caution": "Some of these results are doubtful; see the notes after them.", "values": {"static_permittivity": 28.2, "electronic_permittivity": 7.36, "ionic_permittivity": 20.8, "refractive_index": 2.71, "principal_refractive_indices": [2.701, 2.719, 2.719], "birefringence": 0.018, "reflectance_below_the_gap": 0.213, "electronic_polarisability_Å3_per_formula_unit": 54.0, "static_permittivity_tensor": [[27.7, 0, 0], [0, 27.7, 0], [0, 0, 29.2]], "electronic_permittivity_tensor": [[7.39, 0, 0], [0, 7.39, 0], [0, 0, 7.29]], "born_charges_e": [{"site": "Ag", "mean": 1.5, "tensor": [[1.61, -0.07, 0], [0.07, 1.61, 0], [0, 0, 1.27]]}, {"site": "La1", "mean": 4.14, "tensor": [[4.04, -0.07, 0], [0.07, 4.04, 0], [0, 0, 4.34]]}, {"site": "La2", "mean": 4.19, "tensor": [[4.05, -0.12, 0.03], [-0.1, 4.28, -0.03], [0.02, 0.08, 4.24]]}, {"site": "S1", "mean": -2.79, "tensor": [[-3.08, 0.03, -0.23], [-0.01, -2.24, -0.3], [-0.27, -0.27, -3.04]]}, {"site": "S2", "mean": -2.81, "tensor": [[-3.01, 0.27, 0.21], [0.22, -2.82, 0.1], [0.34, 0.14, -2.61]]}], "infrared_active_frequencies_cm-1": [17, 35, 79, 84, 102, 105, 113, 126, 144, 144, 183, 188, 191, 204, 209, 228, 231, 246, 284, 288], "permittivity_that_each_adds": [3.18, 2.9, 0.05, 0.54, 0.01, 2.44, 0.21, 2.39, 0.29, 0.79, 1.43, 2.76, 3.02, 0.01, 0.63, 0.04, 0.09, 0.0, 0.04, 0.0], "other_optical_frequencies_cm-1": [74, 88, 135, 162, 180, 217, 241, 256, 277], "highest_polar_longitudinal_frequency_cm-1": 300}, "structure": {"cell": {"a": 8.705, "c": 8.793}, "sites": [["Ag", "2a", 0, 0, 0], ["La", "2c", 0, 0.5, 0.25], ["La", "8g", 0.1331, 0.2508, 0.6322], ["S", "8g", 0.0677, 0.319, 0.9534], ["S", "8g", 0.0773, 0.1829, 0.3165]], "relaxed_in": "r²SCAN", "starting_structure": "a calculated one from the Materials Project"}, "ground_state": {"method": "r²SCAN", "program": "dft", "energy_above_hull_meV_per_atom": 28, "magnetic_order": "none"}, "notes_on_the_results": {"notes": ["Of the 20.8 that the ions add to the mean permittivity, 3.18 comes from the vibration at 17 cm⁻¹ (kinetic energy 87% Ag), 3.02 from that at 191 cm⁻¹ (65% S and 35% La) and 2.90 from that at 35 cm⁻¹ (88% Ag). The polar vibrations' mean frequency, weighted by what each adds and taken over inverse squares, is 39 cm⁻¹.", "The lowest optical vibration's kinetic energy is 87% Ag, and the highest one's 100% S.", "The lowest frequency is too near zero to tell whether the crystal would distort, since for such a vibration a real one under 20 cm⁻¹ can't be told from an imaginary one."]}, "run_times": {"this_property": ["r²SCAN DFPT Γ-point phonons, permittivity and Born charges with their ground state (14 atoms, 45 k-points, further k-points of its own for the field's response): 84 s on 4 vCPUs (AMD EPYC 9R45).", "r²SCAN DFPT Γ-point phonons with their ground state (14 atoms, 192 k-points): 4.8 min on 16 vCPUs (AMD EPYC).", "Together these used 83 vCPU-minutes."]}}